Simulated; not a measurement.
{"formula": "K4RuH6", "space_group": "R-3c", "property": "orbital make-up of the electronic states", "method": {"name": "r²SCAN, with Löwdin's projections of the states", "program": "our DFT code", "known_error": "In our tests on 61 crystals, our DFT code and VASP agreed within 0.05 eV on a centre and 1 point on a share nine times in ten, but another choice of orbitals often changes a share by 10 to 60% of itself, and typically moves a centre by 0.1 eV, or by 0.3 for an early metal's d and 0.7 for a metal's p."}, "notes": ["Our DFT code projects the states on free atoms' orbitals, made orthogonal by Löwdin's method, and our own script averages over energy, so counts and shares are approximate.", "A shell's centre is the mean energy of the middle 80% of its filled states, over all its element's atoms, and its marks are the means around their 10% and 90% points. Its count includes its share of the bonds, so a formally empty shell has one too.", "Energies are from the valence-band top, and states are counted down to −12 eV, or −17 for K 3p. A shell may have gaps between its marks, so its centre is a mean and needn't be a level. Weight in a distant band can pull a mark far out, and the centre too.", "The shares of the highest filled and the lowest empty state are means over any states that are degenerate with them. Those within 0.3 eV can differ, since a flatter band nearby can outweigh that state.", "The remaining notes are on the crystal's structure and ground state.", "The gap in r²SCAN is typically 20 to 30% too narrow, by our tests."], "caution": "Some of these results are doubtful; see the notes after them.", "structure": {"cell": {"a": 10.131, "c": 12.896}, "sites": [["K", "6a", 0, 0, 0.25], ["K", "18e", 0.3711, 0, 0.25], ["Ru", "6b", 0, 0, 0], ["H", "36f", 0.0191, 0.1514, 0.4216]], "relaxed_in": "r²SCAN", "starting_structure": "a calculated one from the Alexandria database"}, "values": {"filled_shells": {"K 3p": {"electrons_per_atom": 6.0, "centre_eV": -14.73, "lower_mark_eV": -15.0, "upper_mark_eV": -14.5}, "Ru 4d": {"electrons_per_atom": 7.7, "centre_eV": -0.9, "lower_mark_eV": -3.9, "upper_mark_eV": -0.1}, "H 1s": {"electrons_per_atom": 1.4, "centre_eV": -3.05, "lower_mark_eV": -4.7, "upper_mark_eV": -2.2}}, "shares_within_0.3_eV_of_the_valence_band_top_percent": {"Ru 4d": 96, "the rest": 4}, "shares_within_0.3_eV_of_the_conduction_band_bottom_percent": {"H 1s": 13, "the rest": 87}, "shares_of_the_highest_filled_state_percent": {"Ru 4d": 98, "the rest": 2}, "shares_of_the_lowest_empty_state_percent": {"H 1s": 10, "the rest": 90}}, "ground_state": {"method": "r²SCAN", "program": "our DFT code", "energy_above_hull_meV_per_atom": 17, "magnetic_order": "none"}, "notes_on_the_results": {"notes": ["The highest energy at which K 3p holds most of the states is −14.39 eV, and the next band begins 8.75 eV above that.", "The rest of the states lies in shells that aren't named, such as most elements' outer s, or in no orbital, as between the atoms. At the conduction-band bottom it is so large that the named shells are a poor description. Most metals' empty p shells aren't projected on, so their neighbours' counts and shares take in part of that weight."]}, "run_times": {"this_property": ["Our DFT code, r²SCAN single point with density of states (22 atoms, 4×4×4 k-mesh, 8×8×8 k-mesh for the density of states): 24 s on 16 vCPUs (Intel Xeon)."]}}